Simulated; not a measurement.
{"formula": "Sr8Ca", "space_group": "I4/mmm", "property": "relaxed structure and formation energy", "method": {"name": "r²SCAN", "program": "dft", "known_error": "On alloys and other crystals with few anions or none in our tests, it missed measured formation enthalpies by 0.05 eV per atom and volumes by 1.5% on average. Its competing phases and elements may have used any of our builds. Put on one zero, their energies agreed within 0.13 meV per atom in nine of ten, but about one magnetic run in fifty ended in another state."}, "notes": ["A learned potential took the relaxation's first steps, and DFT finished it. No distortion of lower symmetry was looked for, except any that an order of spins or orbitals brings, so the crystal may be unstable against one.", "The hull is built from a list of measured and predicted phases of these elements, in the same method. Most of those were relaxed by a learned potential and then loosely by DFT, which in a few left the potential's cell as it was.", "The states at the Fermi level are averaged over about 0.1 eV.", "A label such as Sr1 counts that element's sites, in the structure's order.", "The formation energy is relative to fcc Sr (ferromagnetic in r²SCAN, unlike the real metal; the moments lower that metal by about 8 meV per Sr atom) and fcc Ca.", "Our list of phases has no other structure of this formula, so none was compared."], "caution": "Some of these results are doubtful; see the notes after them.", "values": {"formation_energy_eV_per_atom": 0.007, "energy_above_hull_meV_per_atom": 10, "cohesive_energy_eV_per_atom": 1.82, "band_gap_eV": 0.0, "states_at_fermi_level_per_eV_per_atom": 0.74, "unenhanced_sommerfeld_coefficient_mJ_per_K2_per_mol_of_atoms": 1.73, "density_g_per_cm3": 2.47, "volume_Å3_per_atom": 55.4, "magnetic_order": "ferromagnetic", "kind_of_order_is_decided_in_this_method": true, "net_moment_μB_per_formula_unit": 1.46, "dimensions_of_bonding": 3, "is_polar": false, "nearest_neighbours_Å": {"Sr–Sr": 4.22, "Sr–Ca": 4.23}, "neighbours": {"Sr1": "10 Sr at 4.22 to 4.34 Å and 2 Ca at 4.23 Å [cuboctahedron]", "Sr2": "11 Sr at 4.25 to 4.37 Å and 1 Ca at 4.26 Å [cuboctahedron]", "Ca": "12 Sr (8 at 4.23 and 4 at 4.26 Å) [cuboctahedron]"}, "lowest_mixture_of_other_formulas": [{"formula": "Sr", "share_of_atoms": 0.667}, {"formula": "Sr2Ca", "space_group": "P-3m1", "share_of_atoms": 0.333, "formation_energy_eV_per_atom": -0.01, "structure_is_from": "our own calculations"}], "energy_above_that_mixture_meV_per_atom": 10}, "structure": {"cell": {"a": 12.89, "c": 6.002}, "sites": [["Sr", "8h", 0.3361, 0.3361, 0], ["Sr", "8i", 0.3306, 0, 0], ["Ca", "2a", 0, 0, 0]], "relaxed_in": "r²SCAN", "before_relaxation": {"source": "a calculated one from the Alexandria database", "space_group": "I4/mmm", "cell": {"a": 14.151, "c": 4.703}, "sites": [["Sr", "8h", 0.3366, 0.3366, 0], ["Sr", "8i", 0.3331, 0, 0], ["Ca", "2a", 0, 0, 0]]}}, "notes_on_the_results": {"notes": ["The crystal's relaxation moved far from the starting structure.", "The relaxed crystal is itself among the listed phases, one from Alexandria.", "DFT often gives a metal weak moments that the real one lacks, so this one's may not be real."]}, "run_times": {"relaxation_and_ground_state": ["The learned potential PET-MAD, first guess at the structure, which DFT may not use (9 atoms): 10 s on 4 vCPUs (AMD EPYC).", "r²SCAN single point, 6 runs (9 atoms): from 8 s (96 k-points, light settings) to 47 s (81 k-points, spin-polarised, light settings) on 4 vCPUs (AMD EPYC), summing to 2.5 min.", "r²SCAN single point, 5 runs (spin-polarised, light settings): from 11 s (18 atoms, 48 k-points) to 25 s (9 atoms, 81 k-points) on 16 vCPUs (AMD EPYC), summing to 88 s.", "r²SCAN relaxation, 4 runs (9 atoms): from 6 s (180 k-points, 3 steps) to 43 s (180 k-points, spin-polarised, 4 steps) on 16 vCPUs, summing to 77 s.", "r²SCAN single point with band energies (9 atoms, 180 k-points, bands at 67 k-points, spin-polarised): 41 s on 16 vCPUs (AMD EPYC).", "Together these used 66 vCPU-minutes."]}}